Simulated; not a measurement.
{"formula": "Zr4AuInC2", "space_group": "P-6m2", "property": "electric field gradients and quadrupole couplings", "method": {"name": "r²SCAN", "program": "dft", "known_error": "These runs use the DFT code's usual PAW data, as the ground state did."}, "notes": ["The gradients are for atoms at rest. Vzz is the tensor's principal value of largest size. A coupling is the size of eQVzz/h, for the isotope's tabulated quadrupole moment Q (Stone, IAEA, INDC(NDS)-0833, 2021). A site's number counts its element's sites in the structure's order.", "Spin–orbit coupling is left out, which can move the gradients at and beside Au and In. In our tests it moved some heavy elements' by next to nothing, and Bi's in Bi₂Se₃ by over half.", "At Zr1, Zr2, In and C, a coarser mesh of k-points may change the gradient by up to a quarter, or by 0.04 × 10²¹ V/m² where it is small.", "The gradients are those of the magnetic state, whose order, uneven filling of the orbitals or slight distortion can give a site a gradient or an asymmetry that the structure's symmetry forbids. Where it makes a site's atoms differ, the largest is given. An NQR line leaves out the hyperfine field of that order, which would split it."], "caution": "The crystal's structure or ground state is in some doubt; see the notes after the results.", "structure": {"cell": {"a": 3.35, "c": 14.584}, "sites": [["Zr", "2g", 0, 0, 0.3274], ["Zr", "2h", "1/3", "2/3", 0.1541], ["Au", "1a", 0, 0, 0], ["In", "1d", "1/3", "2/3", 0.5], ["C", "2i", "2/3", "1/3", 0.2426]], "relaxed_in": "r²SCAN", "starting_structure": "a calculated one from the Open Quantum Materials Database"}, "values": {"sites": {"Zr1": {"Vzz_1e21_V_per_m2": 4.62, "asymmetry": 0.0, "isotope": "91Zr", "quadrupole_coupling_size_MHz": 19.6, "highest_NQR_line_MHz": 5.89}, "Zr2": {"Vzz_1e21_V_per_m2": 1.78, "asymmetry": 0.0, "isotope": "91Zr", "quadrupole_coupling_size_MHz": 7.58, "highest_NQR_line_MHz": 2.27}, "Au": {"Vzz_1e21_V_per_m2": -30.0, "asymmetry": 0.0, "Vzz_axis": "along c", "isotope": "197Au", "quadrupole_coupling_size_MHz": 396, "highest_NQR_line_MHz": 198}, "In": {"Vzz_1e21_V_per_m2": -27.4, "asymmetry": 0.0, "isotope": "115In", "quadrupole_coupling_size_MHz": 512, "highest_NQR_line_MHz": 85.4}, "C": {"Vzz_1e21_V_per_m2": 0.11, "asymmetry": 0.0}}}, "ground_state": {"method": "r²SCAN", "program": "dft", "energy_above_hull_meV_per_atom": 51, "magnetic_order": "ferromagnetic", "kind_of_order_is_decided_in_this_method": false}, "notes_on_the_results": {"notes": ["By Löwdin's projections in the DFT code, Au's d orbitals hold 9.61 electrons, and dxy + dx²−y² − (dxz + dyz)/2 − dz² is +0.07, with z along the axis of Vzz. These counts move charge from anions to cations, so they compare only between sites with like neighbours, and to about 0.03 electron. A positive imbalance makes Vzz more positive, but uneven p orbitals, which aren't counted, often outweigh it.", "The gradient at Au is less sure than the known error says. Those of linear gold(I) were 11 to 38% too small, and those of square-planar gold(III) up to 1.9 mm/s off, most of all where the measured one is near zero.", "The remaining notes are on the crystal's structure and ground state.", "The magnetic order is undecided, since the lowest states are too close to rank with confidence. DFT often gives a metal weak moments that the real one lacks, so this one's may not be real."]}, "run_times": {"this_property": ["r²SCAN single point with electric field gradients (8 atoms, 3,456 k-points, spin-polarised): 4.7 min on 4 vCPUs (Intel Xeon).", "r²SCAN single point with electric field gradients on a coarser k-mesh as a check (8 atoms, 1,805 k-points, spin-polarised): 3.3 min on 4 vCPUs (Intel Xeon).", "r²SCAN single point (8 atoms, 900 k-points, spin-polarised): 2.0 min on 4 vCPUs (AMD EPYC).", "Together these used 40 vCPU-minutes."]}}